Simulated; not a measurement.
{"formula": "Sr8AuBi5", "space_group": "I-4", "property": "spin–orbit splittings at the band edges", "method": {"name": "r²SCAN with spin–orbit coupling", "program": "dft", "known_error": "In our tests on 11 semiconductors with no atom heavier than tellurium, r²SCAN's split-off energies were typically 5% under the measured ones (in Carrier and Wei, arXiv:cond-mat/0403409), while its gaps are usually too narrow, and its spin splittings have had only one test against measurement (Sakano et al., arXiv:1205.3005)."}, "notes": ["The bands, and so the gap, were made self-consistent with spin–orbit coupling, with no atom moved.", "Coordinates of k are in the reciprocal axes of the conventional cell.", "The remaining notes are on the crystal's structure and ground state.", "The ground state's two gaps alone don't show whether spin–orbit coupling has inverted the bands.", "Without spin–orbit coupling, the gap in r²SCAN+rVV10 of a compound of Pb, Bi or Po can be far wider than the real one, as it is in PbTe and Bi₂Te₃.", "With spin–orbit coupling a gap in r²SCAN+rVV10 is usually too narrow, unless the bands are inverted, so it needn't be nearer the real one than the gap without."], "caution": "Some of these results are doubtful; see the notes after them.", "structure": {"cell": {"a": 10.045, "c": 10.064}, "sites": [["Sr", "8g", 0.0707, 0.3257, 0.9515], ["Sr", "8g", 0.0759, 0.1817, 0.3135], ["Au", "2a", 0, 0, 0], ["Bi", "2c", 0, 0.5, 0.25], ["Bi", "8g", 0.1305, 0.2505, 0.6323]], "relaxed_in": "r²SCAN+rVV10", "starting_structure": "a calculated one from the Alexandria database"}, "values": {"r²SCAN_gap_without_the_coupling_eV": 0.84, "r²SCAN_gap_with_the_coupling_eV": 0.39, "valence_top_at": "near k = (0.04, 0.04, 0)", "conduction_bottom_at": "near k = (0.63, 0, 0)", "valence_spin_splitting_meV": 16, "valence_spin_splitting_coefficient_α_eV_Å": 0.23, "conduction_spin_splitting_meV": 370}, "ground_state": {"method": "r²SCAN+rVV10", "program": "dft", "energy_above_hull_meV_per_atom": 26, "magnetic_order": "none"}, "notes_on_the_results": {"notes": ["In so narrow a gap the coupling may have inverted the bands, which this calculation doesn't check.", "Without the coupling, neither edge is a threefold level that lies clear of the other bands, so no split-off energy is given.", "Spins at the valence edge: the band's two branches lie 16 meV apart. The edge lies 0.037 Å⁻¹ from Γ, where time reversal makes them meet, and 3.8 meV higher than the band there. Near Γ they part by 2αk, with a linear coefficient α of 0.23 eV Å across [0 0 1] and next to nothing along it. The two branches carry next to no spin. What they have is about 2% of a full spin, and its share on one axis, 50%, doesn't count.", "Spins at the conduction edge: the next level's spin isn't opposed to the edge's. The edge and the nearest level with an opposed spin lie 366 meV apart. The edge is a valley away from the k-points at which time reversal makes them meet, so it has no linear coefficient. Of such points the band comes nearest to the edge at the zone-boundary point k = (0.5, 0, 0.5), 103 meV higher, near which its branches part by 2αk, with α of 1.05 eV Å roughly along [0 0 1], 0.30 roughly along [0 1 0], and next to nothing at right angles to both."]}, "run_times": {"this_property": ["r²SCAN single point, 2 runs (14 atoms): 9 s (3×3×3 k-mesh) and 27 s (72 k-points) on 4 vCPUs (AMD EPYC).", "r²SCAN single point with band energies, 3 runs (14 atoms, 45 k-points): from 16 s (bands at 35 k-points) to 17 s (bands at 30 k-points) on 16 vCPUs (AMD EPYC), summing to 50 s.", "r²SCAN+SOC single point with band energies (14 atoms, 3×3×3 k-mesh, with a search for the band edges over many further k-points): 64 s on 16 vCPUs (AMD EPYC).", "Together these used 33 vCPU-minutes."]}}